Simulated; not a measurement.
{"formula": "Bi2NbO5F", "space_group": "Pca2_1", "property": "large polarons", "method": {"name": "r²SCAN, by Fröhlich's model and Feynman's solution of it, from the band masses, the Born charges and the vibrations at Γ", "program": "dft", "known_error": "In our tests on six simple semiconductors and halides, the electrons' coupling lay within 20% of the value that follows from measurements in five (listed by Devreese, arXiv:cond-mat/0004497) and was half of it in CuCl (whose measured phonon we took from memory), and holes, edges of d or f bands and compounds of Pb, Bi or Po weren't tested."}, "notes": ["Spin–orbit coupling is left out. Where an edge is made of the levels of Bi, other than s levels, it can change that carrier's mass severalfold, and the other values change with the mass.", "Masses are in electron masses, at the polar phonons' energy from each band edge, and α is the Fröhlich coupling. The model leaves out short-range forces, which can trap a carrier whatever its α.", "The remaining notes are on the crystal's structure and ground state.", "With spin–orbit coupling a gap in r²SCAN is usually too narrow, so it needn't be nearer the real one than the gap without."], "caution": "Some of these results are doubtful; see the notes after them.", "values": {"electron_frohlich_coupling": 2.64, "electron_polaron_binding_meV": 159, "electron_polaron_mass_m_e": 1.7, "hole_frohlich_coupling": null, "hole_polaron_binding_meV": null, "hole_polaron_mass_m_e": null, "mean_longitudinal_polar_phonon_meV": 61}, "structure": {"cell": {"a": 5.422, "b": 16.678, "c": 5.421}, "sites": [["Bi", "4a", 0.0035, 0.0757, 0], ["Bi", "4a", 0.0241, 0.5769, 0.463], ["Nb", "4a", 0.0099, 0.7495, 0.0049], ["O", "4a", 0.0726, 0.6399, 0.0295], ["O", "4a", 0.2129, 0.7818, 0.3066], ["O", "4a", 0.219, 0.2495, 0.2388], ["O", "4a", 0.2397, 0.5005, 0.733], ["O", "4a", 0.2486, 0.9963, 0.7582], ["F", "4a", 0.0476, 0.1205, 0.5166]], "relaxed_in": "r²SCAN", "starting_structure": "a calculated one from the Alexandria database"}, "ground_state": {"method": "r²SCAN", "program": "dft", "energy_above_hull_meV_per_atom": 0, "magnetic_order": "none"}, "notes_on_the_results": {"notes": ["ε∞ is 5.53 and ε₀ is 92.7, and 1/ε∞ − 1/ε₀, as a mean over directions, is 0.170. The longitudinal polar modes that screen most lie between 30 and 97 meV. One mean stands for them only roughly.", "Electrons, at Γ: the conductivity mass is 0.71, and α uses ⟨√m⟩² = 0.93, over 2 bands. Summed over the polar modes, α is 2.64, and with a mean phonon of 58 meV the length √(ħ/2mω) is 8.4 Å. The polaron is bound by 159 meV, and its mass is 1.7. With the band's anisotropy, the coupling is taken to add to the polaron's mass as α = 3.79 would in a round band. The bands' mixing, which is left out, would make the polaron heavier. By direction and band, the masses run from about 0.41 to 14 or more, so one mass stands for them only roughly.", "Holes, at Γ: their bands are flat in some direction, so they have no mass, and the model doesn't apply.", "The lowest vibration at Γ, at 19 cm⁻¹, is too near zero to tell whether the crystal would distort.", "The remaining notes are on the crystal's structure and ground state.", "The ground state's band edges weren't searched for again with spin–orbit coupling, so its gap with that may be too wide.", "Without spin–orbit coupling, a wide gap in r²SCAN of an oxide of Bi is typically within about 10% of the measured edge of absorption."]}, "run_times": {"this_property": ["r²SCAN DFPT Γ-point phonons, permittivity and Born charges with their ground state (36 atoms, 32 k-points, further k-points of its own for the field's response): 10 min on 16 vCPUs (Intel Xeon).", "r²SCAN DFPT Γ-point phonons with their ground state (36 atoms, 120 k-points): 8.3 min on 16 vCPUs (AMD EPYC).", "r²SCAN single point with band energies (36 atoms, 18 k-points, bands at 56 k-points): 44 s on 16 vCPUs (Intel Xeon).", "Together these used 5.2 vCPU-hours."]}}